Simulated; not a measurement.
{"formula": "Ce(SH)2Br", "space_group": "P2_1/m", "property": "Bader charges", "method": {"name": "r²SCAN, with Bader's analysis of the density", "program": "our DFT code", "known_error": "In our tests on over 100 crystals, our DFT code's and VASP's mean charges of an element differed by 0.01 e in the median, and by about 0.3 e at most, in perchlorates, where our DFT code's match a calculation with all the electrons."}, "notes": ["A Bader charge is not an oxidation state: in a salt it's usually smaller, and in an alloy it also counts how the atoms share the space.", "Our own script averages the atoms' charges, and gives any maximum of the density on a bond between two like atoms of a non-metal or metalloid to those atoms.", "The remaining notes are on the crystal's structure and ground state.", "r²SCAN leaves the 4f electron of trivalent Ce at the Fermi level, which can make an insulator a metal. A partly filled 4f shell has several states in r²SCAN, and a calculation can end in one that is up to 0.1 eV per atom above the lowest.", "r²SCAN can choose the wrong magnetic order, or give one to a crystal that really has none."], "caution": "The crystal's structure or ground state is in some doubt; see the notes after the results.", "values": {"mean_charges_e": {"Ce": 1.97, "H": -0.03, "S": -0.61, "Br": -0.71}, "mean_basin_volumes_Å3": {"Ce": 20.0, "H": 7.5, "S": 25.0, "Br": 34.9}}, "structure": {"cell": {"a": 7.771, "b": 4.452, "c": 7.951, "beta": 118.32}, "sites": [["Ce", "2e", 0.1676, 0.25, 0.3329], ["H", "2e", 0.2601, 0.25, 0.8439], ["H", "2e", 0.6201, 0.25, 0.2582], ["S", "2e", 0.0956, 0.25, 0.6757], ["S", "2e", 0.5931, 0.25, 0.4127], ["Br", "2e", 0.7877, 0.25, 0.9222]], "relaxed_in": "r²SCAN", "starting_structure": "a calculated one, made by putting other elements into a structure from the Materials Project or the Crystallography Open Database and relaxing it with the learned potential PET-OMat"}, "ground_state": {"method": "r²SCAN", "program": "our DFT code", "energy_above_hull_meV_per_atom": 0, "magnetic_order": "antiferromagnetic", "kind_of_order_is_decided_in_this_method": false}, "notes_on_the_results": {"notes": ["The remaining notes are on the crystal's structure and ground state.", "The magnetic order is undecided, since the states that were compared may fill their orbitals differently.", "In its magnetic order, a distortion shifts atoms by up to 0.01 Å, which is averaged out in the structure that is given.", "Beside the open 4f shell of trivalent Ce, the gap in r²SCAN usually opens at the 4f levels, and one of this size was typically a third of HSE06's in our tests."]}, "run_times": {"this_property": ["Our DFT code, r²SCAN single point with Bader charges (24 atoms, 90 k-points, spin-polarised): 2.3 min on 16 vCPUs (Intel Xeon)."]}}